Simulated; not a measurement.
{"formula": "HfZrN2", "space_group": "P6_3/mmc", "property": "band gap", "method": {"name": "HSE06, without phonons or spin–orbit coupling, but for the values that name the coupling", "program": "dft", "known_error": "In our tests HSE06 closed several narrow gaps, of up to 0.3 eV, and an optical one of 0.75 eV. A zero can also be false where the real crystal has a lower symmetry."}, "notes": ["The calculation keeps the crystal's symmetry, so it could miss a gap that needs orbitals or charges to order, or atoms to pair."], "caution": "The crystal's structure or ground state is in some doubt; see the notes after the results.", "structure": {"cell": {"a": 3.193, "c": 10.767}, "sites": [["Hf", "2a", 0, 0, 0], ["Zr", "2c", "1/3", "2/3", 0.25], ["N", "4f", "1/3", "2/3", 0.615]], "relaxed_in": "r²SCAN", "starting_structure": "a calculated one from the Alexandria database"}, "values": {"band_gap_eV": 0.0, "band_gap_with_spin_orbit_eV": 0.0}, "ground_state": {"method": "r²SCAN", "program": "dft", "energy_above_hull_meV_per_atom": 0, "band_gap_eV": 0.0, "band_gap_with_spin_orbit_eV": 0.0, "magnetic_order": "none"}, "notes_on_the_results": {"notes": ["The valence and conduction bands overlap, by at least 0.34 eV.", "When HSE06 is made self-consistent with spin–orbit coupling, any gap is still under 0.05 eV.", "The remaining notes are on the crystal's structure and ground state.", "The ground state's bands, in r²SCAN, touch or overlap only slightly, and that functional can close a real gap."]}, "run_times": {"this_property": ["HSE06 single point with band energies (8 atoms, 243 k-points, bands at 4 k-points): 66 s on 16 vCPUs (AMD EPYC).", "HSE06+SOC single point with band energies (8 atoms, 243 k-points, bands at 1 k-point): 2.5 min on 16 vCPUs (AMD EPYC).", "Together these used 58 vCPU-minutes."]}}